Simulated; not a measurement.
{"formula": "Co3Ge4", "space_group": "Pnma", "property": "orbital make-up of the electronic states", "method": {"name": "r²SCAN, with Löwdin's projections of the states", "program": "our DFT code", "known_error": "In our tests on 61 crystals, our DFT code and VASP agreed within 0.05 eV on a centre and 1 point on a share nine times in ten, but another choice of orbitals often changes a share by 10 to 60% of itself, and typically moves a centre by 0.1 eV, or by 0.3 for an early metal's d and 0.7 for a metal's p."}, "notes": ["Our DFT code projects the states on free atoms' orbitals, made orthogonal by Löwdin's method, and our own script averages over energy, so counts and shares are approximate.", "A shell's centre is the mean energy of the middle 80% of its filled states, over all its element's atoms, and its marks are the means around their 10% and 90% points. Its count includes its share of the bonds, so a formally empty shell has one too.", "Energies are from the Fermi level, and states are counted down to −12 eV, or −17 for Ge 4s and Ge 4p. A shell may have gaps between its marks, so its centre is a mean and needn't be a level. Weight in a distant band can pull a mark far out, and the centre too.", "Densities of states are of both spins, and are converged to about 5%, except beside narrow peaks and in dips. Those at the Fermi level are averaged over about 0.1 eV, so beside a steep edge they take in its tail.", "The rest of the states lies in shells that aren't named, such as most elements' outer s, or in no orbital, as between the atoms. Most metals' empty p shells aren't projected on, so their neighbours' counts and shares take in part of that weight.", "The remaining notes are on the crystal's structure and ground state.", "r²SCAN puts the magnetic metals Cr, Fe and Co too low in energy beside many of their compounds, so one that has been made can seem unstable, most of all where that element is among its competing phases."], "values": {"filled_shells": {"Co 3d": {"electrons_per_atom": 8.0, "centre_eV": -1.88, "lower_mark_eV": -3.8, "upper_mark_eV": -0.8}, "Ge 4s": {"electrons_per_atom": 1.4, "centre_eV": -9.22, "lower_mark_eV": -12.6, "upper_mark_eV": -4.1}, "Ge 4p": {"electrons_per_atom": 2.8, "centre_eV": -4.41, "lower_mark_eV": -9.7, "upper_mark_eV": -1.6}}, "states_at_the_fermi_level_per_eV_per_atom": 0.18, "mean_states_per_eV_per_atom_in_ranges_from_the_fermi_level": {"−1.5 to 0 eV": 1.02, "−0.3 to 0 eV": 0.2, "0 to 0.3 eV": 0.22, "0 to 1.5 eV": 0.43}, "shares_at_the_fermi_level_percent": {"Co 3d": 68, "Ge 4p": 22, "Ge 4s": 6, "the rest": 4}, "states_at_the_fermi_level_per_eV_per_atom_of_its_element": {"Co 3d": 0.29, "Ge 4s": 0.019, "Ge 4p": 0.072}}, "structure": {"cell": {"a": 18.575, "b": 3.575, "c": 5.692}, "sites": [["Co", "4c", 0.0337, 0.25, 0.1798], ["Co", "4c", 0.1761, 0.25, 0.0015], ["Co", "4c", 0.3237, 0.25, 0.1239], ["Ge", "4c", 0.1449, 0.25, 0.3865], ["Ge", "4c", 0.2629, 0.25, 0.7105], ["Ge", "4c", 0.41, 0.25, 0.4368], ["Ge", "4c", 0.4504, 0.25, 0.9784]], "relaxed_in": "r²SCAN", "starting_structure": "a guess, made by putting other elements into a known structure and scaling its cell"}, "ground_state": {"method": "r²SCAN", "program": "our DFT code", "energy_above_hull_meV_per_atom": 88, "magnetic_order": "none"}, "notes_on_the_results": {"notes": ["Within 1.5 eV of the Fermi level the density of states, per eV and atom and averaged over about 0.1 eV, is highest (1.95) at −1.10 eV. It stays above half of that from −2.38 to −0.58 eV, which reaches beyond those 1.5 eV. Within 1.5 eV of the Fermi level it is lowest (0.18) at the Fermi level.", "The remaining notes are on the crystal's structure and ground state.", "Another structure of this formula, one from Alexandria in space group C2/m, lies 11 meV per atom below the crystal."]}, "run_times": {"this_property": ["Our DFT code, r²SCAN single point with density of states (28 atoms, 180 k-points, 864-point k-mesh for the density of states): 4.4 min on 16 vCPUs (Intel Xeon)."]}}